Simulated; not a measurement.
{"formula": "MnNiRhSn", "space_group": "F-43m", "property": "magnetic moments under pressure", "method": {"name": "r²SCAN, from cells of slightly less and more volume with the shape and atoms relaxed, at 0 K", "program": "dft", "known_error": "In our tests of r²SCAN on three strongly magnetic metals, the net moment's fall with pressure was within 12% of the measured one in two of them, but three times too small in YFe₂, and in 29 crystals whose d ln m/d ln V was 1 or more, another meta-GGA found no magnetic order in half, and typically differed by a factor of two in the rest."}, "notes": ["The values leave out spin–orbit coupling.", "The remaining notes are on the crystal's structure and ground state.", "r²SCAN can give a metal moments that are too large, or that the real one lacks, and can choose the wrong order."], "caution": "Some of these results are doubtful; see the notes after them.", "structure": {"cell": {"a": 6.165}, "sites": [["Mn", "4a", 0, 0, 0], ["Ni", "4c", 0.25, 0.25, 0.25], ["Rh", "4d", 0.75, 0.75, 0.75], ["Sn", "4b", 0.5, 0.5, 0.5]], "relaxed_in": "r²SCAN", "starting_structure": "a calculated one from the Materials Project"}, "values": {"log_moment_slope_with_log_volume": 0.6, "hydrostatic_bulk_modulus_GPa": 162}, "ground_state": {"method": "r²SCAN", "program": "dft", "energy_above_hull_meV_per_atom": 52, "magnetic_order": "ferromagnetic"}, "notes_on_the_results": {"notes": ["With 2% less and more volume (steps of 0.02 in ln V), and the shape and atoms relaxed, in the same magnetic order, the pressure changes by +3.40 and −3.09 GPa, which is a bulk modulus of 162 GPa.", "The integral of the spin density's size, which is 1.32 μB per atom, changes by −1.24% when squeezed and by +1.16% when stretched, so d ln m/d ln V is 0.60. The net moment changes by −0.061 and +0.056 μB per formula unit.", "Its elastic constants didn't settle whether the structure is mechanically stable, and these results are for it with its symmetry kept."]}, "run_times": {"this_property": ["r²SCAN relaxation in a fixed cell, 3 runs (4 atoms, 15×15×15 k-mesh, spin-polarised, 1 step): 9 to 21 s each on 16 vCPUs (Intel Xeon), summing to 40 s."]}}